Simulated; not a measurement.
{"formula": "SbP2O6F", "space_group": "C2/c", "property": "relaxed structure and formation energy", "method": {"name": "r²SCAN+rVV10", "program": "dft", "known_error": "On crystals of molecules or chains in our tests, it missed measured formation enthalpies by 0.07 eV per atom and volumes by 3% on average. Its competing phases and elements may have used any of our builds. Put on one zero, their energies agreed within 0.13 meV per atom in nine of ten, but about one magnetic run in fifty ended in another state."}, "notes": ["The values with spin–orbit coupling rest on a further run, with no atom moved. All the others leave it out.", "The hull is built from a list of measured and predicted phases of these elements, in the same method. Most of those were relaxed by a learned potential and then loosely by DFT, which in a few left the potential's cell as it was.", "A label such as O1 counts that element's sites, in the structure's order.", "The gap in r²SCAN+rVV10 is typically 20 to 30% too narrow, by our tests."], "caution": "Some of these results are doubtful; see the notes after them.", "values": {"formation_energy_eV_per_atom": -2.159, "energy_above_hull_meV_per_atom": 48, "cohesive_energy_eV_per_atom": 4.95, "band_gap_eV": 4.67, "gap_is_direct": false, "least_direct_gap_eV": 4.68, "density_g_per_cm3": 3.38, "volume_Å3_per_atom": 14.66, "magnetic_order": "none", "formation_energy_with_spin_orbit_eV_per_atom": -2.155, "band_gap_with_spin_orbit_eV": 4.58, "least_direct_gap_with_spin_orbit_eV": 4.61, "dimensions_of_bonding": 1, "is_polar": false, "nearest_neighbours_Å": {"P–O": 1.47, "Sb–O": 2.03, "Sb–F": 2.21}, "neighbours": {"Sb": "4 O (2 at 2.03 and 2 at 2.62 Å) and 2 F at 2.21 Å", "P": "4 O at 1.47 to 1.61 Å", "O1": "1 P at 1.52 Å and 1 Sb at 2.03 Å (P–O–Sb 140°)", "O2": "1 P at 1.47 Å and 1 Sb at 2.62 Å (P–O–Sb 134°)", "O3": "2 P at 1.58 and 1.61 Å (128° apart)", "F": "2 Sb at 2.21 Å (158° apart)"}, "lowest_mixture_of_other_formulas": [{"formula": "Sb2P4O13", "space_group": "C2/c", "share_of_atoms": 0.814, "formation_energy_eV_per_atom": -2.127, "structure_is_by_analogy": true}, {"formula": "SbPO2F4", "space_group": "P2_1", "share_of_atoms": 0.114, "formation_energy_eV_per_atom": -2.489, "structure_is_from": "our own calculations"}, {"formula": "POF3", "space_group": "P-3m1", "share_of_atoms": 0.071, "formation_energy_eV_per_atom": -2.673, "structure_is_from": "Alexandria"}], "energy_above_that_mixture_meV_per_atom": 48}, "structure": {"cell": {"a": 13.278, "b": 11.462, "c": 4.341, "beta": 117.39}, "sites": [["Sb", "4e", 0, 0.2381, 0.25], ["P", "8f", 0.2387, 0.0819, 0.5578], ["O", "8f", 0.1133, 0.1054, 0.428], ["O", "8f", 0.1772, 0.3303, 0.2309], ["O", "8f", 0.2402, 0.4564, 0.7585], ["F", "4e", 0, 0.7988, 0.25]], "relaxed_in": "r²SCAN+rVV10", "before_relaxation": {"source": "a calculated one from the Alexandria database", "space_group": "C2/c", "cell": {"a": 12.349, "b": 12.77, "c": 4.502, "beta": 110.1}, "sites": [["Sb", "4e", 0, 0.2272, 0.25], ["P", "8f", 0.2471, 0.0741, 0.4467], ["O", "8f", 0.1202, 0.1007, 0.3652], ["O", "8f", 0.1648, 0.3464, 0.3896], ["O", "8f", 0.2309, 0.4635, 0.8676], ["F", "4e", 0, 0.7827, 0.25]]}}, "notes_on_the_results": {"notes": ["DFT reaches this structure both by itself and after a learned potential has taken the relaxation's first steps. Its relaxation looked for no distortion of lower symmetry, except any that an order of spins or orbitals brings. A separate calculation of its harmonic phonons, in the same method, gave an imaginary mode. That may mean that the crystal would distort at 0 K. These values are for the structure as given.", "The crystal's relaxation moved far from the starting structure.", "Through its 4 O and 2 F, Sb shares corners with 2 Sb (Sb–F–Sb 158°) and 4 P. Through its 4 O, P shares corners with 2 Sb and 2 P (P–O–P 128°).", "The strongest bonds, judged by their lengths, form chains, and the shortest contact between those is Sb–O at 2.62 Å.", "The formation energy is relative to rhombohedral Sb, black P (measured enthalpies usually start from red P or else from white P, which lies higher), O₂ molecules and F₂ molecules.", "No moments survive from a start with parallel spins.", "The band gap is indirect, from a point near k = (1.21, 0, −0.47) to the zone-boundary point k = (0.5, 0.5, −0.5). The least direct gap lies at a point near k = (0.69, 0.07, −0.51). Here k is in the reciprocal axes of the conventional cell."]}, "run_times": {"relaxation_and_ground_state": ["The learned potential PET-MAD, first guess at the structure, which DFT may not use (20 atoms): 12 s on 4 vCPUs (AMD EPYC).", "r²SCAN+rVV10 single point, 2 runs (20 atoms, 30 k-points, spin-polarised): 6 to 9 s each on 16 vCPUs (AMD EPYC).", "r²SCAN+rVV10 single point (20 atoms, 24 k-points): 9 s on 4 vCPUs (AMD EPYC).", "r²SCAN+rVV10 relaxation, 4 runs (20 atoms): from 7 s (24 k-points, 3 steps) to 19 s (30 k-points, 12 steps) on 16 vCPUs (AMD EPYC), summing to 54 s.", "r²SCAN+rVV10 single point with band energies, 3 runs (20 atoms, 36 k-points): from 8 s (bands at 25 k-points) to 12 s (bands at 93 k-points) on 16 vCPUs (AMD EPYC), summing to 30 s.", "r²SCAN+rVV10+SOC single point with band energies (20 atoms, 24 k-points, bands at 14 k-points): 13 s on 16 vCPUs (AMD EPYC).", "Together these used 31 vCPU-minutes."]}}